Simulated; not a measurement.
{"formula": "MnSnTeO6", "space_group": "P-31c", "property": "magnetic ordering temperature, exchange couplings and magnons", "method": {"name": "r²SCAN+U (U = 1.7 eV on Mn) fit to collinear orders' energies, with a classical Monte Carlo", "program": "The DFT code and UppASD 6.0.2", "known_error": "On oxides and fluorides with a U it was mostly too low, and came within a quarter of the measured ordering temperature for 7 of 9 in our first test but only 1 of 11 in a second, where it gave 0.1 to 2 times the measured one, and it was far too high for a ferromagnetic iodide."}, "notes": ["These values belong to the calculated collinear order, which may well not be the real one, and another order would have others.", "The couplings are from the energies of collinear orders, with the relaxed crystal held. 11 runs were made, in cells of up to 36 atoms. The k-meshes have 24 to 48 points.", "The model leaves out anisotropy, which can hold a collinear order against a small gain.", "The Curie–Weiss temperature is much rougher than an ordering temperature, and can have the wrong sign where couplings compete.", "A coupling's neighbours are the number of such pairs that an atom of its first site has, on average.", "With the same couplings, quantum spins S would have mean-field and Curie–Weiss temperatures (S + 1)/S times as large as these classical ones.", "With a U the couplings and magnons may still be too strong. Classical spins order too low, which can hide that in the temperature.", "The values leave out spin–orbit coupling.", "The remaining notes are on the crystal's structure and ground state.", "In our tests on oxides of divalent Mn or Ni, the gap in r²SCAN with a U was mostly too narrow, by up to 1.8 eV.", "r²SCAN+U can choose the wrong magnetic order, or give one to a crystal that really has none."], "caution": "Some of these results are doubtful; see the notes after them.", "structure": {"cell": {"a": 5.244, "c": 9.256}, "sites": [["Mn", "2b", 0, 0, 0], ["Sn", "2c", "1/3", "2/3", 0.25], ["Te", "2d", "2/3", "1/3", 0.25], ["O", "12i", 0.019, 0.3661, 0.6344]], "relaxed_in": "r²SCAN+U (U = 1.7 eV on Mn)", "starting_structure": "a calculated one from the Alexandria database"}, "values": {"neel_temperature_K": null, "mean_field_temperature_K": null, "curie_weiss_temperature_K": -24, "model_keeps_the_order": false, "magnon_bandwidth_meV": null, "mean_spins_with_what_they_induce_μB": {"Mn": 5.0}, "chief_couplings": [{"pair": "Mn–Mn", "distance_Å": 4.63, "neighbours": 2, "spins": "opposed", "J_meV": -0.46}, {"pair": "Mn–Mn", "distance_Å": 5.24, "neighbours": 6, "spins": "parallel", "J_meV": -0.25}, {"pair": "Mn–Mn", "distance_Å": 6.99, "neighbours": 6, "spins": "opposed", "J_meV": -0.61}]}, "ground_state": {"method": "r²SCAN+U", "program": "dft", "energy_above_hull_meV_per_atom": 49, "magnetic_order": "antiferromagnetic"}, "notes_on_the_results": {"notes": ["They are fitted to E = −Σ J e·e over pairs of unit vectors, so a positive J favours parallel spins. There are 4 couplings, out to 9.3 Å, which take in those of longer bonds. Of the couplings, 1 is too small to tell from none, and taken as none. The fit has no separate term for 2 bonds within that reach, the shortest at 6.99 Å, so their couplings are either missing or taken in by others. The fit misses the energies by 0.01 meV per spin, where those energies span 4.6 meV per spin.", "All of one atom's couplings add up to: Mn +3.08 meV. In such a sum each counts as positive where it favours this order. In the model, parallel spins lie 4.6 meV per spin above this order, with the structure held.", "Cooled in UppASD, the model ends in a spiral or canted state, 0.50 meV per spin below this order. That gain is 24.5% of the cooled state's energy. In that state the Mn–Mn pairs at 4.63 Å that are opposed in this order have a mean cosine of +0.31, and the Mn–Mn pairs at 5.24 Å that are parallel in this order have a mean cosine of −0.50.", "In a classical Monte Carlo (UppASD) the cooled state orders at 12 K, against 15 K in mean field. Since that state isn't the collinear order that was calculated, neither of its temperatures is given as a value.", "The remaining notes are on the crystal's structure and ground state.", "The crystal lies 49 meV per atom above another structure of this formula, one from OQMD in space group P321.", "In rougher runs, whose k-points may differ, another magnetic order lies only 2.6 meV per Mn above the one that is given, and has a gap in r²SCAN+U that is about 0.3 eV narrower."]}, "run_times": {"this_property": ["r²SCAN+U single point, 2 runs (18 atoms, 48 k-points, spin-polarised): 13 s each on 4 vCPUs (AMD EPYC).", "r²SCAN+U single point, 9 runs (36 atoms, spin-polarised): from 8 s (48 k-points) to 16 s (24 k-points) on 16 vCPUs (AMD EPYC), summing to 1.7 min.", "UppASD, classical Heisenberg Monte Carlo temperature scan with the model's ground state (2 spins and 14 couplings per cell, supercells of some thousands of spins): 48 s on 16 vCPUs (AMD EPYC).", "Together these used 42 vCPU-minutes."]}}